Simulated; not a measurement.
{"formula": "GaTa4Se8", "space_group": "F-43m", "property": "relaxed structure and formation energy", "method": {"name": "r²SCAN", "program": "dft", "known_error": "On compounds other than oxides and halides in our tests, it missed measured formation enthalpies by 0.06 eV per atom and volumes by 1.6% on average. Its competing phases and elements may have used any of our builds. Put on one zero, their energies agreed within 0.13 meV per atom in nine of ten, but about one magnetic run in fifty ended in another state."}, "notes": ["A learned potential took the relaxation's first steps, and DFT finished it. No distortion of lower symmetry was looked for, except any that an order of spins or orbitals brings, so the crystal may be unstable against one.", "The values with spin–orbit coupling rest on a further run, with no atom moved. All the others leave it out.", "The hull is built from a list of measured and predicted phases of these elements, in the same method. Most of those were relaxed by a learned potential and then loosely by DFT, which in a few left the potential's cell as it was.", "In our tests the cohesive energies of 22 transition metals missed by 0.4 eV per atom on average, and a compound carries its elements' errors in proportion.", "The states at the Fermi level are averaged over about 0.1 eV.", "A label such as Se1 counts that element's sites, in the structure's order.", "The formation energy is relative to α-Ga, bcc Ta and trigonal Se.", "Our list of phases has no other structure of this formula, so none was compared."], "structure": {"cell": {"a": 10.442}, "sites": [["Ga", "4a", 0, 0, 0], ["Ta", "16e", 0.3979, 0.3979, 0.3979], ["Se", "16e", 0.1348, 0.1348, 0.1348], ["Se", "16e", 0.6352, 0.6352, 0.6352]], "relaxed_in": "r²SCAN", "before_relaxation": {"source": "a measured one from the Crystallography Open Database", "space_group": "F-43m", "cell": {"a": 10.358}, "sites": [["Ga", "4a", 0, 0, 0], ["Ta", "16e", 0.3975, 0.3975, 0.3975], ["Se", "16e", 0.1354, 0.1354, 0.1354], ["Se", "16e", 0.6357, 0.6357, 0.6357]]}}, "values": {"formation_energy_eV_per_atom": -0.881, "energy_above_hull_meV_per_atom": 2, "cohesive_energy_eV_per_atom": 5.1, "band_gap_eV": 0.0, "states_at_fermi_level_per_eV_per_atom": 0.56, "unenhanced_sommerfeld_coefficient_mJ_per_K2_per_mol_of_atoms": 1.31, "density_g_per_cm3": 8.32, "volume_Å3_per_atom": 21.89, "magnetic_order": "none", "formation_energy_with_spin_orbit_eV_per_atom": -0.881, "band_gap_with_spin_orbit_eV": 0.0, "states_at_fermi_level_with_spin_orbit_per_eV_per_atom": 0.58, "dimensions_of_bonding": 3, "is_polar": false, "nearest_neighbours_Å": {"Ga–Se": 2.44, "Ta–Se": 2.53}, "neighbours": {"Ga": "4 Se at 2.44 Å [GaSe₄ tetrahedron]", "Ta": "6 Se (3 at 2.53 and 3 at 2.79 Å) and 3 Ta at 3.02 Å [TaSe₆ octahedron, uneven bonds, angles 75 to 104°]", "Se1": "1 Ga at 2.44 Å and 3 Ta at 2.79 Å", "Se2": "3 Ta at 2.53 Å"}, "lowest_mixture_of_other_formulas": [{"formula": "TaSe2", "space_group": "R3m", "share_of_atoms": 0.837, "formation_energy_eV_per_atom": -0.939, "structure_is_from": "the Materials Project"}, {"formula": "GaSe", "space_group": "P6_3/mmc", "share_of_atoms": 0.115, "formation_energy_eV_per_atom": -0.693, "structure_is_from": "the Materials Project"}, {"formula": "Ta3Ga2", "space_group": "P4/mbm", "share_of_atoms": 0.048, "formation_energy_eV_per_atom": -0.364, "structure_is_from": "the Materials Project"}], "energy_above_that_mixture_meV_per_atom": 2}, "measured": ["Measured at 293 K: a = 10.358 Å (Pocha et al., Journal of the American Chemical Society, 2005; COD 4100182). The relaxed volume is 2.5% larger. In the measured cell, the relaxed fractional coordinates put every atom within 0.02 Å of its measured place.", "The measured band gap is 0.12 eV, at 300 K, from the optical conductivity, taken here to be of the form with space group F-43m (quoted by Reschke et al., arXiv:1912.11079, 2019).", "A measured gap includes the effects of vibrations and of spin–orbit coupling, which usually narrow it, and an optical one is lower again by the exciton's binding. Where the gap is indirect, a value that isn't said to be direct or indirect may be the lowest direct gap.", "Measured: band gap 0.12 eV (cubic lacunar spinel, 300 K, optical conductivity).", "Measured: volume 21.37 Å³/atom (293 K, diffraction)."], "notes_on_the_results": {"notes": ["Through its 4 Se, Ga shares corners with 12 Ta. Through its 6 Se, Ta shares edges with 6 Ta, and corners with 3 Ga.", "The relaxed crystal is itself among the listed phases, one from the Materials Project, and the Materials Project or the COD lists a sample in its space group.", "No lower state came from starting with parallel or opposed spins. The relaxation ended with a net 0.07 μB in its cell of 13 atoms, which counts as only a trace, so the final run had no spin.", "Its Fermi level lies about 0.3 eV above a gap of about 0.4 eV, with 1 electron between them for every 13 atoms."]}, "run_times": {"relaxation_and_ground_state": ["r²SCAN single point, 8 runs (13 atoms): from 8 s (5×5×5 k-mesh, light settings) to 29 s (5×5×5 k-mesh, spin-polarised, light settings) on 4 vCPUs (AMD EPYC), summing to 2.0 min.", "r²SCAN single point, 3 runs (26 atoms, 64 k-points, spin-polarised, light settings): 18 to 27 s each on 16 vCPUs (AMD EPYC), summing to 70 s.", "r²SCAN relaxation, 2 runs (13 atoms, 5×5×5 k-mesh, spin-polarised, 4 steps): 16 to 23 s each on 16 vCPUs (AMD EPYC).", "r²SCAN single point with band energies (13 atoms, 6×6×6 k-mesh, bands at 47 k-points): 13 s on 16 vCPUs (AMD EPYC).", "r²SCAN single point with density of states (13 atoms, 4×4×4 k-mesh, 8×8×8 k-mesh for the density of states): 15 s on 4 vCPUs (AMD EPYC).", "r²SCAN+SOC single point with density of states (13 atoms, 4×4×4 k-mesh, 8×8×8 k-mesh for the density of states): 30 s on 16 vCPUs (Intel Xeon).", "Together these used 50 vCPU-minutes."]}}